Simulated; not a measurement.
{"formula": "BaFe2F8", "space_group": "C2", "property": "band gap and magnetic moments under pressure", "method": {"name": "r²SCAN+U (U = 2.5 eV on Fe), from cells of slightly less and more volume with the shape and atoms relaxed, at 0 K", "program": "dft", "known_error": "In our tests of r²SCAN on nine mostly stiff crystals without moments, the gap's dE/d ln V was on average 1.0 eV from the measured one and its dE/dP 7 meV per GPa, though a soft crystal's error per GPa can be many times that, and those tests say nothing of a magnet's slopes."}, "notes": ["The remaining notes are on the crystal's structure and ground state.", "In our tests on five chlorides and bromides, the gap in r²SCAN with a U was up to 1.5 eV too narrow. We have tested no fluoride, whose gap may be several eV too narrow.", "r²SCAN+U can choose the wrong magnetic order, or give one to a crystal that really has none."], "caution": "Some of these results are doubtful; see the notes after them.", "structure": {"cell": {"a": 13.879, "b": 4.686, "c": 4.757, "beta": 98.74}, "sites": [["Ba", "2a", 0, 0, 0], ["Fe", "4c", 0.1948, 0.6517, 0.7176], ["F", "4c", 0.0909, 0.4765, 0.8725], ["F", "4c", 0.099, 0.8903, 0.5159], ["F", "4c", 0.2017, 0.3788, 0.4191], ["F", "4c", 0.2039, 0.933, 0.0372]], "relaxed_in": "r²SCAN+U (U = 2.5 eV on Fe)", "starting_structure": "a guess, made by putting other elements into another crystal's structure, and relaxing or resizing it with learned potentials"}, "values": {"gap_slope_with_pressure_meV_per_GPa": -4.0, "gap_slope_with_log_volume_eV": 0.25, "least_direct_gap_slope_with_log_volume_eV": 0.25, "log_moment_slope_with_log_volume": 0.0, "hydrostatic_bulk_modulus_GPa": 61.0}, "ground_state": {"method": "r²SCAN+U", "program": "dft", "energy_above_hull_meV_per_atom": 4, "band_gap_eV": 3.9, "magnetic_order": "antiferromagnetic"}, "notes_on_the_results": {"notes": ["With 2% less and more volume (steps of 0.02 in ln V), and the shape and atoms relaxed, in the same magnetic order, the pressure changes by +1.24 and −1.20 GPa, which is a bulk modulus of 61.0 GPa. Each 1% of volume changes a by 0.39%, b by 0.37% and c by 0.19%, and the angles too.", "The r²SCAN+U gap changes by −6 meV when squeezed and by +4 meV when stretched, so dE/d ln V is 0.25 eV and dE/dP is −4.0 meV per GPa.", "The gap stays direct, so the least direct gap has nearly the same slope.", "The integral of the spin density's size, which is 0.87 μB per atom, changes by −0.01% when squeezed and by +0.01% when stretched, so d ln m/d ln V is 0.00.", "A slope of under 1 eV in the volume is within the method's error, so even its sign is unsure."]}, "run_times": {"this_property": ["r²SCAN+U relaxation in a fixed cell, 7 runs (11 atoms, 240 k-points, spin-polarised): from 27 s (2 steps) to 50 s (5 steps) on 16 vCPUs (AMD EPYC), summing to 4.8 min.", "r²SCAN+U single point with band energies, 3 runs (11 atoms, 240 k-points, spin-polarised): from 26 s to 32 s (both of those: bands at 107 k-points) on 16 vCPUs (AMD EPYC), summing to 87 s.", "Together these used 1.7 vCPU-hours."]}}